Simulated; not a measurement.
{"formula": "Rb5TlCl6", "space_group": "C2/m", "property": "phonon spectrum", "method": {"name": "harmonic phonons by finite displacements in r²SCAN+rVV10", "program": "The DFT code for the forces and phonopy 4.13 for the interpolation, with our own scripts for the force constants and sums", "known_error": "In our tests of r²SCAN on insulators without moments, the highest optical frequency at Γ, without any longitudinal shift, was typically 1.3% from the measured one (91 crystals) and the entropy at 298 K 1.2% (62), with nine in ten within about 6 and 4%, but one soft polar mode was 30% too low."}, "notes": ["The force constants are from frozen waves at 6 distinct wavevectors, on a superlattice that is at least 15 Å across.", "The LO–TO splitting is from Born charges and ε∞ found by perturbation theory with r²SCAN.", "The optical frequencies at Γ are without the shift of the longitudinal modes.", "The sums over the modes are given whether or not the crystal survives to each temperature, and leave out anharmonicity and thermal expansion.", "An instability between the calculated wavevectors could be missed, as could a weak one to a uniform strain.", "The Debye temperature is that of a Debye spectrum with the same mean frequency, and can lie far from the usual one, which rests on the sound waves.", "The dispersion's lines are in the reciprocal axes of the conventional cell, and run from Γ up to the wave that doubles the primitive cell. A point with * is interpolated, which is least sure for the lowest branches, and can make a real mode imaginary. At ζ = 0 the longitudinal modes have their shift for that direction.", "Wavevectors q are in the reciprocal axes of the conventional cell. After ≡ comes the shortest equivalent one.", "The vibrations are calculated without spin–orbit coupling, which can shift them with such heavy atoms.", "The remaining notes are on the crystal's structure and ground state.", "Without spin–orbit coupling, the gap in r²SCAN+rVV10 of a halide of Tl or Pb is typically about 10% too narrow.", "With spin–orbit coupling a gap in r²SCAN+rVV10 is usually too narrow, so it needn't be nearer the real one than the gap without."], "values": {"has_imaginary_modes": false, "highest_frequency_cm-1": 179, "optical_frequencies_at_gamma_cm-1": [44, 45, 46, 53, 59, 62, 62, 65, 65, 65, 76, 82, 86, 86, 95, 101, 101, 105, 112, 113, 123, 123, 127, 128, 133, 134, 134, 134, 136, 138, 138, 140, 149], "highest_longitudinal_frequency_at_gamma_cm-1": 179, "frequencies_at_zone_boundary_cm-1": {"q = (1, 0, 0) ≡ (0, 1, 0)": [25, 28, 32, 32, 41, 47, 49, 59, 62, 62, 63, 65, 68, 72, 72, 77, 86, 97, 102, 105, 108, 112, 114, 122, 123, 126, 128, 134, 134, 135, 138, 138, 140, 149, 161, 162], "q = (1/2, 1/2, 0)": [28, 32, 37, 38, 49, 52, 53, 53, 55, 62, 67, 68, 70, 73, 79, 79, 81, 84, 96, 100, 105, 116, 120, 126, 128, 128, 130, 132, 133, 135, 136, 140, 140, 143, 158, 160], "q = (1/2, 1/2, 1/2)": [30, 31, 34, 38, 39, 39, 43, 47, 52, 58, 62, 67, 67, 76, 80, 86, 87, 97, 101, 104, 108, 112, 115, 123, 125, 128, 131, 132, 136, 136, 136, 140, 141, 149, 151, 155], "q = (1, 0, 1/2) ≡ (0, 1, 1/2)": [32, 32, 37, 38, 40, 46, 55, 55, 56, 56, 56, 67, 72, 76, 77, 81, 90, 90, 96, 98, 109, 117, 120, 126, 128, 129, 130, 131, 133, 134, 140, 142, 143, 147, 148, 148], "q = (0, 0, 1/2)": [35, 35, 40, 48, 48, 52, 55, 59, 60, 60, 63, 64, 64, 65, 74, 79, 86, 86, 95, 98, 111, 116, 117, 126, 127, 127, 129, 131, 132, 135, 135, 138, 139, 139, 166, 169]}, "dispersion_cm-1": {"(ζ, 0, 0)": {"ζ = 0": [0, 0, 0, 44, 46, 46, 55, 59, 62, 62, 65, 65, 65, 77, 82, 86, 86, 98, 101, 102, 111, 112, 113, 123, 123, 127, 129, 134, 134, 134, 136, 138, 138, 140, 149, 179], "ζ = 1/2*": [34, 34, 36, 41, 47, 50, 52, 55, 58, 58, 62, 63, 66, 76, 78, 79, 85, 88, 97, 100, 109, 117, 117, 126, 127, 128, 130, 131, 134, 135, 136, 139, 141, 145, 147, 167], "ζ = 1": [25, 28, 32, 32, 41, 47, 49, 59, 62, 62, 63, 65, 68, 72, 72, 77, 86, 97, 102, 105, 108, 112, 114, 122, 123, 126, 128, 134, 134, 135, 138, 138, 140, 149, 161, 162]}, "(0, ζ, 0)": {"ζ = 0": [0, 0, 0, 44, 45, 47, 53, 59, 62, 62, 65, 65, 66, 76, 82, 86, 86, 95, 101, 105, 112, 112, 113, 123, 123, 128, 129, 133, 134, 134, 136, 138, 138, 140, 149, 179], "ζ = 1/2*": [13, 28, 33, 40, 41, 46, 51, 53, 56, 58, 61, 64, 70, 71, 78, 90, 92, 94, 98, 105, 109, 113, 114, 123, 125, 126, 127, 131, 134, 136, 137, 138, 144, 145, 145, 174], "ζ = 1": [25, 28, 32, 32, 41, 47, 49, 59, 62, 62, 63, 65, 68, 72, 72, 77, 86, 97, 102, 105, 108, 112, 114, 122, 123, 126, 128, 134, 134, 135, 138, 138, 140, 149, 161, 162]}, "(0, 0, ζ)": {"ζ = 0": [0, 0, 0, 45, 46, 46, 53, 59, 62, 62, 65, 65, 66, 78, 82, 86, 86, 99, 101, 101, 112, 112, 113, 123, 123, 127, 129, 133, 134, 134, 136, 138, 138, 140, 149, 179], "ζ = 1/4*": [23, 23, 29, 46, 46, 46, 56, 56, 59, 62, 63, 65, 65, 80, 80, 82, 86, 88, 99, 99, 109, 115, 117, 124, 125, 127, 128, 133, 133, 136, 136, 138, 138, 140, 156, 176], "ζ = 1/2": [35, 35, 40, 48, 48, 52, 55, 59, 60, 60, 63, 64, 64, 65, 74, 79, 86, 86, 95, 98, 111, 116, 117, 126, 127, 127, 129, 131, 132, 135, 135, 138, 139, 139, 166, 169]}}, "density_of_states": {"bin_width_cm-1": 10, "percent_of_modes": [0, 1, 3, 7, 7, 9, 9, 6, 7, 5, 5, 6, 10, 15, 6, 3, 1, 1]}, "mean_frequency_cm-1": 94, "mean_frequency_by_element_cm-1": {"Rb": 76, "Tl": 42, "Cl": 117}, "debye_temperature_of_the_mean_frequency_K": 180, "widest_gap_cm-1": 0, "zero_point_energy_meV_per_atom": 17.4, "vibrational_free_energy_meV_per_atom": {"50 K": 16, "100 K": 7, "200 K": -25, "298 K": -69, "600 K": -249, "1000 K": -548}, "vibrational_entropy_J_per_K_mol_atoms": {"50 K": 9.9, "100 K": 22.4, "200 K": 38.2, "298 K": 47.9, "600 K": 65.1, "1000 K": 77.8}, "isochoric_heat_capacity_J_per_K_mol_atoms": {"50 K": 14.3, "100 K": 21.1, "200 K": 23.9, "298 K": 24.5, "600 K": 24.8, "1000 K": 24.9}, "isochoric_specific_heat_at_298_K_J_per_g_K": 0.347, "mean_on_site_force_constant_N_per_m": {"Rb": 35, "Tl": 25, "Cl": 31}, "rms_displacement_along_one_axis_at_298_K_Å": {"Rb": 0.168, "Tl": 0.175, "Cl": 0.175}, "rms_displacement_along_one_axis_at_0_K_Å": {"Rb": 0.056, "Tl": 0.048, "Cl": 0.069}, "rms_displacement_by_axis_at_298_K_Å": {"Rb": {"a": 0.167, "b": 0.168, "c": 0.168}, "Tl": {"a": 0.175, "b": 0.176, "c": 0.175}, "Cl": {"a": 0.175, "b": 0.175, "c": 0.175}}}, "structure": {"cell": {"a": 7.978, "b": 13.817, "c": 7.976, "beta": 109.47}, "sites": [["Rb", "2a", 0, 0, 0], ["Rb", "4g", 0, 0.3337, 0], ["Rb", "4h", 0, 0.1668, 0.5], ["Tl", "2d", 0, 0.5, 0.5], ["Cl", "4i", 0.2524, 0, 0.7477], ["Cl", "8j", 0.248, 0.3349, 0.7486]], "relaxed_in": "r²SCAN+rVV10", "starting_structure": "a calculated one from the Alexandria database"}, "ground_state": {"method": "r²SCAN+rVV10", "program": "dft", "energy_above_hull_meV_per_atom": 10, "magnetic_order": "none"}, "notes_on_the_results": {"notes": ["The zone's boundary is listed only where a wave doubles the cell. The softest mode there has 51% of its kinetic energy on Tl, 29% on Rb and 20% on Cl. Tl moves furthest.", "The spectrum has no gap wider than 6 cm⁻¹."]}, "run_times": {"this_property": ["r²SCAN+rVV10 single point, 27 runs (12 atoms, 40 k-points): 28 to 56 s each on 4 vCPUs (Intel Xeon), summing to 19 min.", "r²SCAN+rVV10 single point, 72 runs (24 atoms, 20 k-points): 9 to 37 s each on 16 vCPUs, summing to 26 min.", "r²SCAN DFPT permittivity and Born charges with their ground state (12 atoms, 3×3×3 k-mesh, further k-points of its own for the field's response): 26 s on 16 vCPUs (Intel Xeon).", "phonopy, phonon spectrum and thermal properties from given force constants (12 atoms): 2 s on 4 vCPUs (AMD EPYC).", "phonopy, phonon density of states from given force constants (12 atoms): 2 s on 4 vCPUs (AMD EPYC).", "phonopy, phonon dispersion from given force constants (12 atoms): 2 s on 4 vCPUs (AMD EPYC).", "Together these used 8.2 vCPU-hours."]}}